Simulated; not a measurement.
{"formula": "Nb8Sn2Ge", "space_group": "C2/m", "property": "plasma frequency and Fermi velocity", "method": {"name": "r²SCAN", "program": "The DFT code and BoltzTraP2 26.3.1", "known_error": "In our tests on 28 metals, its plasma frequencies missed the measured ones by 13% in the median and were mostly too high, most of all in the magnets Fe and FeSn, at 1.7 and 2.6 times the measured."}, "notes": ["BoltzTraP2 interpolated the bands from 2018 irreducible k-points. The sums over the Fermi surface are at 300 K, without spin–orbit coupling. The plasma frequency is Drude's, unscreened. All electrons are taken to have one mean free path λ, which isn't calculated. Correlations that make electrons heavier are left out."], "values": {"plasma_frequency_eV": 2.71, "rms_fermi_velocity_1e5_m_per_s": 2.82, "resistivity_times_mean_free_path_1e-16_ohm_m2": 19.9, "lowest_plasma_frequency_eV": 2.07, "highest_plasma_frequency_eV": 3.01, "resistivity_times_mean_free_path_along_best_axis_1e-16_ohm_m2": 16.4, "resistivity_times_mean_free_path_along_worst_axis_1e-16_ohm_m2": 31.4}, "structure": {"cell": {"a": 15.906, "b": 4.845, "c": 5.261, "beta": 94.81}, "sites": [["Nb", "4i", 0.0865, 0, 0.5225], ["Nb", "4i", 0.1718, 0, 0.0994], ["Nb", "4i", 0.2665, 0, 0.6627], ["Nb", "4i", 0.4557, 0, 0.7467], ["Sn", "4i", 0.3535, 0, 0.2075], ["Ge", "2a", 0, 0, 0]], "relaxed_in": "r²SCAN", "starting_structure": "a calculated one from the Alexandria database"}, "ground_state": {"method": "r²SCAN", "program": "dft", "energy_above_hull_meV_per_atom": 112, "magnetic_order": "none"}, "notes_on_the_results": {"notes": ["The plasma frequency is 3.01 eV at 29° from [10−1], 2.95 along b and 2.07 at 25° from [101], with a root mean square of 2.71. On their own k-mesh, these sums have 0.65 states per eV and atom at the Fermi level.", "The resistivity times λ is 16.4 × 10⁻¹⁶ Ω m² at 28° from [10−1], 17.2 along b and 31.4 at 25° from [101], with a harmonic mean of 19.9."]}, "run_times": {"this_property": ["r²SCAN single point with band energies, 8 runs (11 atoms, 240 k-points): from 12 s (bands at 112 k-points) to 48 s (bands at 1,009 k-points) on 16 vCPUs, summing to 3.5 min.", "BoltzTraP2, band interpolation and Boltzmann transport, 4 runs (11 atoms, 7 bands): from 3 s (112 irreducible k-points) to 19 s (2,018 irreducible k-points) on 4 vCPUs (AMD EPYC), summing to 30 s.", "Together these used 57 vCPU-minutes."]}}